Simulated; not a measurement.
{"formula": "Mg5Rh2", "space_group": "P6_3/mmc", "property": "surface energy and work function", "of": {"face": "(0 0 0 1)", "terminations": ["Mg, with 3 Mg at 0.51 Å beneath it as cut", "3 Mg, with Mg3Rh4 at 1.48 Å beneath it as cut"]}, "method": {"name": "r²SCAN on a slab", "program": "dft", "known_error": "In our r²SCAN tests, work functions were 0.2 eV too low on average and up to 0.7 (37 faces of 16 crystals), and five elements' mean surface energies within 21% of measurement; compounds' are untested."}, "notes": ["The surface stress is rough: in our test on one face of a metal, it went from 0.8 to 1.9 N/m with the mesh and the thickness.", "The cut breaks 33.0 Mg–Mg (2.88 to 3.21 Å) and 14.2 Mg–Rh (2.69 to 2.71 Å) bonds per nm², for the two new faces together.", "The slab's two sides differ, so its energy and stress are their means, and any pair of numbers is in the order of the terminations.", "The slab is bare and stoichiometric. A learned potential (PET-OMat) chose its cut and starting positions, from which r²SCAN relaxed it, with its middle held. A reconstruction may have been missed, and no other thickness was tried."], "structure": {"cell": {"a": 8.567, "c": 7.968}, "sites": [["Mg", "2a", 0, 0, 0], ["Mg", "6h", 0.5405, 0.081, 0.25], ["Mg", "12k", 0.1911, 0.3822, 0.0643], ["Rh", "2c", "1/3", "2/3", 0.25], ["Rh", "6h", 0.8782, 0.7564, 0.25]], "relaxed_in": "r²SCAN", "starting_structure": "a measured one from the Crystallography Open Database", "slab": {"atoms": 56, "thickness_A": 15.9, "surface_cell": {"a": 8.57, "b": 8.57, "gamma": 120.0}}}, "values": {"mean_surface_energy_J_per_m2": 0.96, "work_function_eV": [3.39, 3.42], "mean_tensile_surface_stress_averaged_over_directions_N_per_m": 1.8, "outer_atoms_move_out_from_slab_middle_A": [{"Mg": -0.12}, {"Mg": -0.06}]}, "ground_state": {"method": "r²SCAN", "program": "dft", "energy_above_hull_meV_per_atom": 10, "magnetic_order": "none"}, "notes_on_the_results": {"notes": ["Another cut of this face gives 0.94 J/m²."]}, "run_times": {"this_property": ["The learned potential PET-OMat, first guess at the structure, which DFT may not use (28 atoms): 10 s on 4 vCPUs (AMD EPYC).", "The learned potential PET-OMat, screening and relaxations of candidate slabs, 4 runs: from 2.6 min (at most 112 atoms, 1 face) to 6.1 min (at most 112 atoms, 10 faces) on 16 vCPUs (AMD EPYC), summing to 15 min.", "r²SCAN relaxation in a fixed cell, 6 runs (cell with vacuum): from 47 s (56 atoms, 25 k-points, 5 steps) to 2.9 min (112 atoms, 12 k-points, 4 steps) on 16 vCPUs (AMD EPYC), summing to 10 min.", "r²SCAN single point, 12 runs: from 22 s (28 atoms, 441 k-points) to 3.5 min (56 atoms, 240 k-points) on 16 vCPUs (AMD EPYC), summing to 23 min.", "Together these used 13 vCPU-hours.", "These runs were for 6 cuts of its faces together."]}}